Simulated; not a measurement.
{"formula": "Ba6Au2N", "space_group": "P2_1/c", "property": "Mössbauer parameters", "of": {"nucleus": "197Au"}, "method": {"name": "r²SCAN", "program": "dft", "known_error": "Those of linear gold(I) were 11 to 38% too small, and those of square-planar gold(III) up to 1.9 mm/s off, most of all where the measured one is near zero. These runs use the DFT code's usual PAW data, as the ground state did."}, "notes": ["The hyperfine field rests on the calculated magnetic order, leaves out its orbital and dipolar parts, which can be as large, and isn't given as a value. It has hardly been tested at this nucleus, and may be several times off.", "Spin–orbit coupling is left out, which can move the gradients at and beside Au. In our tests it moved some heavy elements' by next to nothing, and Bi's in Bi₂Se₃ by over half.", "The gradients are those of the magnetic state, whose order, uneven filling of the orbitals or slight distortion can give a site a gradient or an asymmetry that the structure's symmetry forbids.", "The line was fitted to shifts from −1.47 to +2.45 mm/s, so one outside that range may be further off.", "The remaining notes are on the crystal's structure and ground state.", "r²SCAN can give a metal moments that are too large, or that the real one lacks, and can choose the wrong order."], "caution": "The crystal's structure or ground state is in some doubt; see the notes after the results.", "values": {"sites": {"Au": {"isomer_shift_mm_per_s": null, "quadrupole_splitting_mm_per_s": 1.67, "Vzz_1e21_V_per_m2": 14.8, "asymmetry": 0.62, "Vzz_axis": "towards a neighbouring Ba", "contact_hyperfine_field_T": null}}}, "structure": {"cell": {"a": 7.658, "b": 8.455, "c": 13.195, "beta": 124.83}, "sites": [["Ba", "4e", 0.1237, 0.0332, 0.2363], ["Ba", "4e", 0.214, 0.7075, 0.0566], ["Ba", "4e", 0.355, 0.1624, 0.0572], ["Au", "4e", 0.2912, 0.1025, 0.7496], ["N", "2a", 0, 0, 0]], "relaxed_in": "r²SCAN", "starting_structure": "a calculated one from the Alexandria database"}, "ground_state": {"method": "r²SCAN", "program": "dft", "energy_above_hull_meV_per_atom": 17, "magnetic_order": "ferromagnetic", "kind_of_order_is_decided_in_this_method": false}, "notes_on_the_results": {"notes": ["The parameters are for atoms at rest. Velocities are for the γ ray of 77.3 keV. The splitting has the sign of eQVzz, for the ground level's tabulated quadrupole moment Q of +547 mb (Stone, IAEA, INDC(NDS)-0833, 2021).", "At Au the isomer shift comes out as +6.95 mm/s.", "At Au the calculation gives a contact hyperfine field of +25.6 T, counted as positive along the crystal's net spin moment.", "The isomer shift is against a source in Pt, from the density at the nucleus by a straight line that is fitted to the measured shifts of 12 sites. It misses those by nearly a fifth of their range, so the shift isn't given as a value.", "The remaining notes are on the crystal's structure and ground state.", "The magnetic order is undecided, since a rougher run with opposed spins, which are slight within the atomic spheres, ended near or below parallel spins and wasn't followed up."]}, "run_times": {"this_property": ["r²SCAN single point with electric field gradients (18 atoms, 294 k-points, spin-polarised): 15 min on 16 vCPUs (Intel Xeon).", "r²SCAN single point with electric field gradients on a coarser k-mesh as a check (18 atoms, 140 k-points, spin-polarised): 7.5 min on 16 vCPUs (Intel Xeon).", "Together these used 5.9 vCPU-hours."]}}